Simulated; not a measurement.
{"material": "amorphous Al₂Ti₂O₇ on SiGe₃", "family": "amorphous insulators on silicon, germanium and other cubic channels", "design": {"channel": "SiGe3", "host": "Al", "guest": "Ti", "share": 0.5, "nitrogen": 0}, "what": "one cell of amorphous Al₂Ti₂O₇", "formula": "Al20Ti20O70", "method": "Quenched from the melt with the learned potential PET-MAD, which also gave the vibrations, and relaxed with its cell in r²SCAN (our DFT code). The gap with vibrations is from one snapshot, so its difference from the gap at rest is noisy. A gap is at Γ. It passes over one filled level for every 20 anions, and up to as many empty ones that are spread over fewer than ten atoms. The optical permittivity is from r²SCAN in VASP.", "check_against_measurements": {"summary": "This method failed its check, against internal photoemission from one group on 12 channels and photoemission from seven groups on silicon. Between channels, a change in the insulator's conduction edge over the channel's valence edge was 0.68 eV off (root mean square), where 0.5 was allowed and predicting no change gives 0.70. A change of insulator was 0.69 eV off for electrons, against 0.64, and 0.87 for holes, against 0.92. Without silica, both were about twice as far off as predicting no change. Against internal photoemission, the conduction edges of insulators other than silica lay 0.5 eV too low on silicon, on average, and 0.5 eV too high on germanium. Barriers for holes were 0.7 eV too high on average, and Al₂O₃'s and HfO₂'s on silicon 0.9 to 2.3 eV too high. Nine of the alloy channels weren't compared, SiGe among them. The channel's gap, which the barrier for electrons subtracts, is unchecked, as are the density, the permittivity and the bonds.", "properties": {}}, "caveats": ["By our own rule, a cell is partly crystallised if its cations' strongest Bragg peak is over half a perfect crystal's. Glassy ones have 0.15 to 0.4 of it, and some lie between.", "The hybrid's gaps of these glasses can miss those of real films by about 2 eV either way. Silica's is 9.9 eV against a measured 8.9 (Afanas'ev and Stesmans, 2000)."], "quench_ps": 13.8, "partly_crystallised": false, "density_g_cm3": 3.217, "optical_permittivity_zz": 3.78, "gap_ev": {"r2scan": 3.376, "hse06": 4.623, "dielectric_dependent_pbe0": 5.538, "dielectric_dependent_pbe0_with_vibrations": 5.494}, "cations": {"Al": {"anions_around": 4.65, "median_bond_angstrom": 1.811}, "Ti": {"anions_around": 5.5, "median_bond_angstrom": 1.93}}, "largest_force_left_ev_angstrom": 0.046, "structure_from_learned_potential": {"lattice_angstrom": [[11.11, 0.0, 0.0], [0.0, 11.11, 0.0], [0.0, 0.0, 11.11]], "sites_fractional": [["Al", 0.1509, 0.857, 0.3113], ["O", 0.717, 0.4175, 0.3246], ["O", 0.6133, 0.6714, 0.8732], ["Ti", 0.6741, 0.5196, 0.9481], ["O", 0.8441, 0.792, 0.0443], ["Ti", 0.4584, 0.002, 0.9247], ["O", 0.5219, 0.803, 0.2134], ["O", 0.4964, 0.7875, 0.464], ["Ti", 0.8454, 0.0978, 0.5566], ["O", 0.5229, 0.4033, 0.4875], ["O", 0.9288, 0.35, 0.3926], ["O", 0.2917, 0.7672, 0.1028], ["O", 0.2007, 0.2046, 0.3569], ["Ti", 0.6702, 0.3936, 0.5874], ["O", 0.7683, 0.4447, 0.0784], ["Al", 0.9142, 0.8692, 0.9022], ["O", 0.303, 0.8673, 0.587], ["Ti", 0.2951, 0.2766, 0.6887], ["O", 0.253, 0.1256, 0.592], ["O", 0.5591, 0.3339, 0.1601], ["Ti", 0.3855, 0.8751, 0.1691], ["O", 0.5704, 0.575, 0.3042], ["O", 0.7727, 0.2597, 0.5269], ["Ti", 0.7368, 0.5531, 0.2159], ["O", 0.4252, 0.2018, 0.7528], ["Al", 0.9997, 0.4567, 0.2976], ["O", 0.3225, 0.9695, 0.0165], ["Al", 0.2112, 0.8517, 0.9943], ["O", 0.0381, 0.5368, 0.8066], ["Ti", 0.3987, 0.304, 0.0874], ["O", 0.9244, 0.8015, 0.3766], ["O", 0.0169, 0.3338, 0.9482], ["Ti", 0.9464, 0.3407, 0.5674], ["Al", 0.0296, 0.0003, 0.1096], ["Ti", 0.6016, 0.694, 0.7142], ["O", 0.5892, 0.3807, 0.9318], ["Al", 0.932, 0.9635, 0.372], ["Al", 0.2145, 0.3634, 0.3086], ["O", 0.9088, 0.5703, 0.2362], ["O", 0.0586, 0.9003, 0.9887], ["O", 0.7974, 0.5254, 0.8445], ["O", 0.9127, 0.0327, 0.8505], ["Al", 0.4291, 0.5414, 0.5938], ["O", 0.7531, 0.867, 0.8638], ["O", 0.4737, 0.1715, 0.9856], ["Ti", 0.5623, 0.2311, 0.8433], ["Al", 0.3355, 0.7714, 0.4594], ["O", 0.0067, 0.1438, 0.0537], ["O", 0.9318, 0.2768, 0.7488], ["O", 0.1904, 0.2931, 0.8025], ["Al", 0.6836, 0.9588, 0.7595], ["Al", 0.6801, 0.7819, 0.9873], ["O", 0.0722, 0.7645, 0.2031], ["Al", 0.1068, 0.6782, 0.7977], ["O", 0.912, 0.9377, 0.5527], ["O", 0.5984, 0.0676, 0.8307], ["Al", 0.1369, 0.1176, 0.4806], ["O", 0.8408, 0.0948, 0.3937], ["O", 0.7774, 0.704, 0.6742], ["O", 0.0907, 0.9845, 0.4047], ["O", 0.0055, 0.1727, 0.5516], ["Ti", 0.7055, 0.291, 0.0853], ["Ti", 0.5996, 0.7381, 0.3384], ["O", 0.9694, 0.7537, 0.8033], ["O", 0.3332, 0.6107, 0.4862], ["O", 0.7931, 0.2278, 0.1976], ["O", 0.6358, 0.3108, 0.7127], ["O", 0.7106, 0.0246, 0.6175], ["Ti", 0.1456, 0.6088, 0.5163], ["Al", 0.5994, 0.9092, 0.5249], ["O", 0.3684, 0.3728, 0.2717], ["O", 0.0925, 0.3723, 0.1979], ["O", 0.342, 0.4212, 0.6447], ["O", 0.4042, 0.0657, 0.2474], ["O", 0.4301, 0.6731, 0.7027], ["Ti", 0.8855, 0.591, 0.7249], ["O", 0.9773, 0.6449, 0.5648], ["Al", 0.2541, 0.1135, 0.2297], ["Al", 0.3147, 0.7816, 0.7246], ["O", 0.2423, 0.2188, 0.1122], ["Al", 0.0953, 0.2769, 0.0704], ["O", 0.6238, 0.9681, 0.3671], ["Al", 0.78, 0.2612, 0.355], ["O", 0.5929, 0.5483, 0.6282], ["O", 0.6048, 0.2235, 0.3619], ["O", 0.0786, 0.4107, 0.6156], ["O", 0.4801, 0.0338, 0.5304], ["Ti", 0.9132, 0.7647, 0.2011], ["O", 0.5851, 0.8567, 0.6816], ["O", 0.7487, 0.7171, 0.2624], ["Ti", 0.5361, 0.4008, 0.3253], ["O", 0.1594, 0.7427, 0.4322], ["O", 0.6634, 0.6349, 0.0744], ["O", 0.7554, 0.213, 0.9431], ["O", 0.1658, 0.9877, 0.1935], ["Ti", 0.8676, 0.7778, 0.5325], ["O", 0.7123, 0.7925, 0.4795], ["O", 0.8289, 0.4638, 0.615], ["Al", 0.0566, 0.3776, 0.7979], ["O", 0.3117, 0.8569, 0.3237], ["O", 0.2238, 0.7669, 0.8614], ["Al", 0.3607, 0.0103, 0.6328], ["O", 0.1947, 0.6699, 0.6672], ["O", 0.1355, 0.4834, 0.3862], ["O", 0.3476, 0.4134, 0.0055], ["Ti", 0.9127, 0.1877, 0.8963], ["O", 0.3789, 0.9435, 0.7812], ["O", 0.5496, 0.8883, 0.9956], ["Ti", 0.5212, 0.0847, 0.3705], ["O", 0.9208, 0.9483, 0.2112]]}, "structure_after_r2scan": {"lattice_angstrom": [[11.026, 0.05, -0.516], [0.05, 10.679, -0.099], [-0.516, -0.099, 11.496]], "sites_fractional": [["Al", 0.1469, 0.8612, 0.3161], ["O", 0.712, 0.4188, 0.3259], ["O", 0.5986, 0.6599, 0.8802], ["Ti", 0.6731, 0.511, 0.9476], ["O", 0.8458, 0.7829, 0.0411], ["Ti", 0.4716, 0.0032, 0.9347], ["O", 0.5079, 0.8162, 0.2099], ["O", 0.5026, 0.7866, 0.4649], ["Ti", 0.8598, 0.0907, 0.566], ["O", 0.5276, 0.4245, 0.4887], ["O", 0.927, 0.3472, 0.3808], ["O", 0.2705, 0.7665, 0.1047], ["O", 0.1998, 0.2131, 0.3534], ["Ti", 0.6771, 0.3906, 0.5927], ["O", 0.7505, 0.4274, 0.0847], ["Al", 0.9096, 0.8469, 0.9054], ["O", 0.3182, 0.8784, 0.5932], ["Ti", 0.2804, 0.288, 0.6852], ["O", 0.2543, 0.1335, 0.5856], ["O", 0.5476, 0.3545, 0.1589], ["Ti", 0.3615, 0.8809, 0.1799], ["O", 0.5634, 0.5854, 0.2986], ["O", 0.7826, 0.2663, 0.5214], ["Ti", 0.717, 0.5529, 0.2141], ["O", 0.4202, 0.1828, 0.7391], ["Al", 0.9926, 0.4567, 0.2925], ["O", 0.3328, 0.9682, 0.0192], ["Al", 0.215, 0.8534, 0.9832], ["O", 0.0514, 0.5199, 0.7917], ["Ti", 0.3892, 0.31, 0.0861], ["O", 0.9173, 0.8152, 0.3731], ["O", 0.0147, 0.3302, 0.9359], ["Ti", 0.9535, 0.3468, 0.5456], ["Al", 0.0238, 0.9938, 0.1043], ["Ti", 0.6244, 0.704, 0.7301], ["O", 0.5685, 0.3876, 0.9085], ["Al", 0.923, 0.9766, 0.3471], ["Al", 0.2138, 0.3744, 0.3059], ["O", 0.8954, 0.5714, 0.2325], ["O", 0.0571, 0.8978, 0.9842], ["O", 0.801, 0.5308, 0.856], ["O", 0.8672, 0.0116, 0.8526], ["Al", 0.445, 0.5429, 0.5985], ["O", 0.7451, 0.8228, 0.8495], ["O", 0.5004, 0.1802, 0.9937], ["Ti", 0.5638, 0.2308, 0.8261], ["Al", 0.3417, 0.7789, 0.4694], ["O", 0.9943, 0.1434, 0.0491], ["O", 0.9362, 0.2376, 0.7461], ["O", 0.2092, 0.2861, 0.8152], ["Al", 0.7122, 0.9665, 0.7709], ["Al", 0.6804, 0.7716, 0.9861], ["O", 0.0635, 0.76, 0.2142], ["Al", 0.1228, 0.667, 0.7914], ["O", 0.9312, 0.933, 0.576], ["O", 0.6051, 0.0624, 0.8353], ["Al", 0.1392, 0.127, 0.4714], ["O", 0.828, 0.0888, 0.4009], ["O", 0.794, 0.7015, 0.6633], ["O", 0.0819, 0.9955, 0.3918], ["O", 0.0091, 0.176, 0.5377], ["Ti", 0.6721, 0.271, 0.0809], ["Ti", 0.5978, 0.7582, 0.3371], ["O", 0.9807, 0.7373, 0.8125], ["O", 0.3352, 0.6117, 0.4932], ["O", 0.756, 0.2062, 0.1994], ["O", 0.6415, 0.2913, 0.7025], ["O", 0.7253, 0.0332, 0.6277], ["Ti", 0.1519, 0.6165, 0.5136], ["Al", 0.6055, 0.9134, 0.5331], ["O", 0.3637, 0.3784, 0.2701], ["O", 0.0832, 0.3781, 0.1936], ["O", 0.3612, 0.4234, 0.6573], ["O", 0.3967, 0.0721, 0.2521], ["O", 0.4482, 0.6818, 0.6987], ["Ti", 0.8866, 0.5847, 0.7436], ["O", 0.9847, 0.6328, 0.5402], ["Al", 0.2472, 0.1236, 0.2308], ["Al", 0.3274, 0.7885, 0.7264], ["O", 0.2341, 0.2215, 0.1096], ["Al", 0.0855, 0.2817, 0.0671], ["O", 0.6126, 0.9679, 0.374], ["Al", 0.7659, 0.2536, 0.3539], ["O", 0.6126, 0.5442, 0.6514], ["O", 0.5947, 0.2319, 0.3657], ["O", 0.1024, 0.3737, 0.622], ["O", 0.4848, 0.0436, 0.5356], ["Ti", 0.9043, 0.7573, 0.2042], ["O", 0.5992, 0.8661, 0.6805], ["O", 0.7376, 0.7254, 0.2588], ["Ti", 0.5322, 0.4121, 0.3277], ["O", 0.1606, 0.7575, 0.4403], ["O", 0.6567, 0.6307, 0.0735], ["O", 0.7509, 0.2292, 0.9352], ["O", 0.1646, 0.9881, 0.1927], ["Ti", 0.8791, 0.7755, 0.5269], ["O", 0.7193, 0.7995, 0.4775], ["O", 0.8466, 0.4537, 0.6288], ["Al", 0.0624, 0.3518, 0.792], ["O", 0.3084, 0.8594, 0.3328], ["O", 0.2372, 0.7676, 0.8567], ["Al", 0.3784, 0.0301, 0.6476], ["O", 0.2014, 0.6729, 0.6664], ["O", 0.1314, 0.4848, 0.3864], ["O", 0.3333, 0.4272, 0.0117], ["Ti", 0.8992, 0.1841, 0.8939], ["O", 0.3897, 0.9434, 0.7909], ["O", 0.5748, 0.8955, 0.0007], ["Ti", 0.5103, 0.09, 0.3821], ["O", 0.9127, 0.9551, 0.1959]]}, "run_times": ["r²SCAN and HSE06 on the channel's crystal in our DFT code (8 atoms): 227 s on 16 vCPUs (AMD EPYC).", "melt, quench and vibrations of the glass with PET-MAD, 6 runs (110 atoms): 818 to 1,363 s each on 4 vCPUs (Intel Xeon).", "r²SCAN relaxation of the glass in our DFT code, 6 runs (110 atoms): 114 to 442 s each on 16 vCPUs (AMD EPYC, Intel Xeon).", "levels of the glass in our DFT code, once with HSE06 and twice with dielectric-dependent PBE0, 6 runs (110 atoms): 258 to 387 s each on 16 vCPUs (AMD EPYC, Intel Xeon).", "melt and quench of the insulator on the channel with PET-MAD, 10 runs (236 atoms): 584 to 3,032 s each on 16 vCPUs (AMD EPYC, Intel Xeon).", "r²SCAN relaxation of the stack in our DFT code, 10 runs (236 atoms): 158 to 423 s each on 16 vCPUs (AMD EPYC, Intel Xeon)."]}